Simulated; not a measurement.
{"formula": "ZrTi2AuC", "space_group": "P4/mmm", "property": "electric field gradients and quadrupole couplings", "method": {"name": "r²SCAN", "program": "dft", "known_error": "These runs use's own PAW data, which differ from the ground state's."}, "notes": ["The gradients are for atoms at rest. Vzz is the tensor's principal value of largest size. A coupling is the size of eQVzz/h, for the isotope's tabulated quadrupole moment Q (Stone, IAEA, INDC(NDS)-0833, 2021).", "Spin–orbit coupling is left out, which can move the gradients at and beside Au. In our tests it moved some heavy elements' by next to nothing, and Bi's in Bi₂Se₃ by over half."], "caution": "Some of these results are doubtful; see the notes after them.", "structure": {"cell": {"a": 4.197, "c": 4.472}, "sites": [["Zr", "1a", 0, 0, 0], ["Ti", "2e", 0, 0.5, 0.5], ["Au", "1c", 0.5, 0.5, 0], ["C", "1b", 0, 0, 0.5]], "relaxed_in": "r²SCAN", "starting_structure": "a calculated one from the Alexandria database"}, "values": {"sites": {"Zr": {"Vzz_1e21_V_per_m2": -18.1, "asymmetry": 0.0, "isotope": "91Zr", "quadrupole_coupling_size_MHz": 76.9, "highest_NQR_line_MHz": 23.1}, "Ti": {"Vzz_1e21_V_per_m2": -12.8, "asymmetry": 0.03, "isotope": "49Ti", "quadrupole_coupling_size_MHz": 76.5, "highest_NQR_line_MHz": 16.4}, "Au": {"Vzz_1e21_V_per_m2": 3.47, "asymmetry": 0.0, "Vzz_axis": "along c", "isotope": "197Au", "quadrupole_coupling_size_MHz": 45.9, "highest_NQR_line_MHz": 22.9}, "C": {"Vzz_1e21_V_per_m2": 0.19, "asymmetry": 0.0}}}, "ground_state": {"method": "r²SCAN", "program": "dft", "energy_above_hull_meV_per_atom": 51, "magnetic_order": "none"}, "notes_on_the_results": {"notes": ["By Löwdin's projections in the DFT code, Au's d orbitals hold 9.50 electrons, and dxy + dx²−y² − (dxz + dyz)/2 − dz² is −0.02, with z along the axis of Vzz. These counts move charge from anions to cations, so they compare only between sites with like neighbours, and to about 0.03 electron. A positive imbalance makes Vzz more positive, but uneven p orbitals, which aren't counted, often outweigh it.", "The gradient at Au is less sure than the known error says. Those of linear gold(I) were 11 to 38% too small, and those of square-planar gold(III) up to 1.9 mm/s off, most of all where the measured one is near zero.", "At Zr, Ti and C, a coarser mesh of k-points may change the gradient by up to a quarter, or by 0.04 × 10²¹ V/m² where it is small."]}, "run_times": {"this_property": ["r²SCAN single point with electric field gradients (5 atoms, 4,800 k-points): 48 s on 4 vCPUs (Intel Xeon).", "r²SCAN single point with electric field gradients on a coarser k-mesh as a check (5 atoms, 2,366 k-points): 15 s on 4 vCPUs (Intel Xeon).", "r²SCAN single point (5 atoms, 1,134 k-points): 13 s on 4 vCPUs (AMD EPYC).", "Together these used 5.1 vCPU-minutes."]}}